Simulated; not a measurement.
{"formula": "YPd2Al5", "space_group": "Immm", "property": "Bader charges", "method": {"name": "r²SCAN, with Bader's analysis of the density", "program": "our DFT code", "known_error": "In our tests on over 100 crystals, our DFT code's and VASP's mean charges of an element differed by 0.01 e in the median, and by about 0.3 e at most, in perchlorates, where our DFT code's match a calculation with all the electrons."}, "notes": ["Sites are numbered by element in the order of the structure's list, and are given only where an element's atoms differ by 0.05 e or more.", "A Bader charge is not an oxidation state: in a salt it's usually smaller, and in an alloy it also counts how the atoms share the space.", "Our own script averages the atoms' charges, and gives any maximum of the density on a bond between two like atoms of a non-metal or metalloid to those atoms.", "Electrons between the atoms, as in an electride, count as an atom's unless the density has a maximum there."], "structure": {"cell": {"a": 3.995, "b": 7.294, "c": 9.734}, "sites": [["Y", "2a", 0, 0, 0], ["Pd", "4j", 0.5, 0, 0.2508], ["Al", "2d", 0.5, 0, 0.5], ["Al", "8l", 0, 0.1886, 0.3517]], "relaxed_in": "r²SCAN", "starting_structure": "a calculated one from the Alexandria database"}, "values": {"mean_charges_e": {"Y": 1.73, "Pd": -3.65, "Al": 1.12}, "charges_of_unlike_sites_e": {"Al1": 1.16, "Al2": 1.11}, "mean_basin_volumes_Å3": {"Y": 16.8, "Pd": 33.3, "Al": 11.7}}, "ground_state": {"method": "r²SCAN", "program": "our DFT code", "energy_above_hull_meV_per_atom": 58, "magnetic_order": "none"}, "run_times": {"this_property": ["Our DFT code, r²SCAN single point with Bader charges (8 atoms, 640 k-points): 20 s on 4 vCPUs (AMD EPYC)."]}}